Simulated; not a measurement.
{"formula": "LaRhAu", "space_group": "P2_1/c", "property": "Mössbauer parameters", "of": {"nucleus": "197Au"}, "method": {"name": "r²SCAN", "program": "dft", "known_error": "Those of linear gold(I) were 11 to 38% too small, and those of square-planar gold(III) up to 1.9 mm/s off, most of all where the measured one is near zero."}, "notes": ["Spin–orbit coupling is left out, which can move the gradients at and beside Au. In our tests it moved some heavy elements' by next to nothing, and Bi's in Bi₂Se₃ by over half.", "The line was fitted to shifts from −1.47 to +2.45 mm/s, so one outside that range may be further off."], "structure": {"cell": {"a": 6.74, "b": 5.28, "c": 7.854, "beta": 109.46}, "sites": [["La", "4e", 0.1923, 0.0878, 0.3812], ["Rh", "4e", 0.1713, 0.6421, 0.5262], ["Au", "4e", 0.4337, 0.5779, 0.3076]], "relaxed_in": "r²SCAN", "starting_structure": "a calculated one from the Alexandria database"}, "values": {"sites": {"Au": {"isomer_shift_mm_per_s": null, "quadrupole_splitting_mm_per_s": 2.78, "Vzz_1e21_V_per_m2": 24.3, "asymmetry": 0.69, "Vzz_axis": "at 83° to its shortest bond (to Rh)"}}}, "ground_state": {"method": "r²SCAN", "program": "dft", "energy_above_hull_meV_per_atom": 63, "magnetic_order": "none"}, "notes_on_the_results": {"notes": ["The parameters are for atoms at rest. Velocities are for the γ ray of 77.3 keV. The splitting has the sign of eQVzz, for the ground level's tabulated quadrupole moment Q of +547 mb (Stone, IAEA, INDC(NDS)-0833, 2021).", "At Au the isomer shift comes out as +4.09 mm/s.", "By Löwdin's projections in the DFT code, Au's d orbitals hold 9.66 electrons, and dxy + dx²−y² − (dxz + dyz)/2 − dz² is −0.01, with z along the axis of Vzz. These counts move charge from anions to cations, so they compare only between sites with like neighbours, and to about 0.03 electron. A positive imbalance makes Vzz more positive, but uneven p orbitals, which aren't counted, often outweigh it.", "The isomer shift is against a source in Pt, from the density at the nucleus by a straight line that is fitted to the measured shifts of 12 sites. It misses those by nearly a fifth of their range, so the shift isn't given as a value."]}, "run_times": {"this_property": ["r²SCAN single point with electric field gradients (12 atoms, 672 k-points): 22 s on 16 vCPUs (Intel Xeon).", "r²SCAN single point with electric field gradients on a coarser k-mesh as a check (12 atoms, 336 k-points): 58 s on 4 vCPUs (Intel Xeon).", "r²SCAN single point (12 atoms, 336 k-points): 29 s on 16 vCPUs (Intel Xeon).", "Together these used 17 vCPU-minutes."]}}